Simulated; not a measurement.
{"material": "amorphous B₆₆N₂₆C₈ at 3.087 g/cm³", "family": "covalent amorphous films", "design": {"base": "B", "second": "N", "second_percent": 26, "third": "C", "third_percent": 8, "fourth": null, "fourth_percent": 0, "packing": 100}, "nominal_atomic_percent": {"B": 66.0, "C": 8.0, "N": 26.0}, "method": "Learned potentials (NEPs) cooled 6 melts of about 100 atoms (starting temperature 4000 to 4700 K) at 9 to 160 K/ps, at the design's density. Of several coolings of each, the amorphous one of lowest energy was annealed by the learned potential PET-MAD. The amorphous ones were 6 from NEP89. r²SCAN+rVV10 then relaxed each glass's atoms at 0 K. Springs hindered gas molecules from forming while it was hot, and where there is Si they also hinder any O from bonding to C or H. The density is an input. So fast a quench leaves far more dangling bonds than a real film has, and the composition may really crystallise or unmix. VASP then calculated the cells in r²SCAN+rVV10 at one k-point, without spin. A cell counts as relaxed if no force is over 0.15 eV/Å. A learned potential proposes how the ions follow a strain or a field, and directions in which it slides are pinned. That can leave one cell's modulus a fifth too high. The moduli are Voigt's averages, an upper bound. Neighbours are counted within 0.4 Å of the sum of their covalent radii but not across four-membered rings, and their means are over the atoms other than hydrogen. The mean bond length averages each kind of bond's median, and leaves out bonds to hydrogen. The formation energy is from the elements' crystals and molecules, whose runs had their own cutoff and k-meshes, with no correction. The electrons' responses are plain r²SCAN's. The spectrum is of independent electrons on a finer mesh, with the empty bands raised by HSE06's shift. The index is at 633 nm, from ε∞ in a finite field, with that spectrum's dispersion. A defect's absorption can pull a cell's index below √ε∞.", "check_against_measurements": {"summary": "Against measurements on deposited films, at their measured densities, this method's mean error, and its root-mean-square error in a change, were: Young's modulus 15% high and 31% (9 cases, and 4 with no value); index 31% high and 76% (10 cases, and 7 with no value); dielectric constant κ 4% low and 23% (13 cases, and 1 with no value). Over amorphous materials of all sorts, they were 1% high and 2% for 50 bond lengths, and 1% high and 13% for 53 coordination numbers. The index did no better than predicting no change. No formation energy or thermal conductivity was compared.", "properties": {"Young's modulus": {"bar": "missed, with an error in a change of 31%, against a bar of 22% and 143% for predicting no change", "least_change_taken_as_resolved": "37%"}, "dielectric constant κ": {"bar": "missed, with an error in a change of 23%, against a bar of 15% and 40% for predicting no change", "least_change_taken_as_resolved": "27%"}, "mean bond length": {"bar": "missed, with an error in a change of 2.7% among films, against a bar of 2% and 22% for predicting no change", "least_change_taken_as_resolved": "4%"}, "mean coordination number": {"bar": "missed, with an error in a change of 13% (15% among films), against a bar of 10% and 69% for predicting no change", "least_change_taken_as_resolved": "17%"}}, "failed": {"refractive index": "an error in a change of 76%, against a bar of 3.5% and 18% for predicting no change"}}, "density_g_per_cm3": {"mean": 3.087, "standard_error": 0.0, "cells": 6}, "youngs_modulus_gpa": {"mean": 591.3, "standard_error": 4.892, "cells": 5}, "mean_coordination": {"mean": 4.617, "standard_error": 0.019, "cells": 6}, "mean_bond_length_angstrom": {"mean": 1.643, "standard_error": 0.002, "cells": 6}, "formation_energy_ev_per_atom": {"mean": -0.271, "standard_error": 0.015, "cells": 6}, "pressure_gpa": {"mean": 17.858, "standard_error": 0.739, "cells": 6}, "reuss_lower_bound_on_youngs_modulus_gpa": 576.613, "neighbours": {"B": {"B": {"number": 2.823, "median_distance_angstrom": 1.775}, "C": {"number": 0.52, "median_distance_angstrom": 1.595}, "N": {"number": 1.551, "median_distance_angstrom": 1.541}}, "C": {"B": {"number": 4.292, "median_distance_angstrom": 1.595}, "C": {"number": 0.083, "median_distance_angstrom": 1.572}, "N": {"number": 0.083, "median_distance_angstrom": 1.467}}, "N": {"B": {"number": 3.936, "median_distance_angstrom": 1.541}, "C": {"number": 0.026, "median_distance_angstrom": 1.467}}}, "notes_on_the_results": {"remarks": ["Cell 1 gave no response to a field. Its ε∞ was very uneven or far too large, as a level in the gap can make it, and is left out.", "Cell 2 gave no response to a field. Its ε∞ was very uneven or far too large, as a level in the gap can make it, and is left out.", "Cell 3 gave no ions' response. The learned potential, which proposes the ions' moves, kept sliding into other minima.", "Cell 3 gave no elastic constants. The learned potential, which proposes the ions' moves, kept sliding into other minima.", "Cell 4 gave no response to a field. The electrons didn't reach self-consistency.", "HSE06's highest filled and lowest empty levels at Γ, which may be a defect's, lie 1.09, 1.92, 1.41, 1.02 eV apart in the cells. It puts the six levels on each side of the gap 0.66 eV further apart, on average, than r²SCAN does."]}, "run_times": ["melt and quenches on learned NEPs in LAMMPS, and an anneal on PET-MAD-S 1.6, 6 runs (100 atoms): 6,121 to 6,726 s each on 4 vCPUs (AMD EPYC).", "r²SCAN+rVV10 relaxation in VASP, 6 runs (100 atoms): 322 to 1,112 s each on 16 vCPUs (AMD EPYC, Intel Xeon).", "r²SCAN response to a field in VASP, 3 runs (100 atoms): 793 to 1,273 s each on 16 vCPUs (AMD EPYC).", "r²SCAN+rVV10 force constants in VASP (100 atoms): 490 s on 16 vCPUs (AMD EPYC).", "r²SCAN+rVV10 elastic constants in VASP, 5 runs (100 atoms): 513 to 1,075 s each on 16 vCPUs (AMD EPYC).", "HSE06 levels in VASP, 4 runs (100 atoms): 41 to 59 s each on 16 vCPUs (AMD EPYC).", "r²SCAN optical spectrum in VASP, 4 runs (100 atoms): 138 to 174 s each on 16 vCPUs (AMD EPYC, Intel Xeon).", "a step, with no result: 1,187 s on 16 vCPUs (Intel Xeon).", "r²SCAN+rVV10 force constants in VASP, with no result, 2 runs: 193 to 269 s each on 16 vCPUs (AMD EPYC, Intel Xeon).", "r²SCAN+rVV10 elastic constants in VASP, with no result: 173 s on 16 vCPUs (Intel Xeon).", "r²SCAN response to a field in VASP, with no result: 3,927 s on 16 vCPUs (AMD EPYC)."]}